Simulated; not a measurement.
{"material": "5 layers of MoS₂, stacked as AbA BcB AbA BaB AcA", "series": ["5 layers of MoS₂: the stacking changes"], "method": "Plane-wave PAW DFT in VASP, with static nuclei and a dipole correction, for a free-standing stack. It's relaxed in r²SCAN+rVV10 at 380 eV and 12×12 k-points, and again in each of rev-vdW-DF2, optB86b-vdW and LDA, on that method's own lattice. The lattice is the lone layer's. HSE06-D3(BJ) gives single points on the r²SCAN+rVV10 structures, at 350 eV and 6×6 k-points. Levels are generalised Kohn–Sham ones, on the mesh and the lines of symmetry, or for HSE06 on its mesh and at the main method's edges and valleys. Spin–orbit coupling is left out unless it's named, and starts with spin were tried in r²SCAN+rVV10. Each layer's type of structure is assumed, and it may never have been made in that form. The stacking is chosen, and keeps its threefold symmetry. It needn't be the lowest. The FFT grids are set by hand, so that compared runs share them, and VASP warns wherever one is under its accurate size.", "definitions": "A stacking's letters are its planes' sites from the bottom, with capitals for the anions and a space between layers. Two layers are parallel if the sites run the same way from the first plane of each to its second. The binding energy is against the layers alone on the same lattice, per area of one interface, and a spacing is between the facing planes of atoms. The potential's step is the electrostatic potential in the vacuum above less that below, and so is positive where the dipole points up. An electron's vacuum level is that much higher below than above. The polarisation is the dipole per area, which is ε₀ times the step. The moved electrons are those that cross the middle of a gap as the layers are put together.", "known_errors": ["Against measurements, r²SCAN+rVV10's mean absolute error, as a share of their mean, is 16% for the steps of BN's and four dichalcogenides' parallel stacks of 2 to 6 layers (chiefly Wang et al., arXiv:2108.07659, and Cao et al., arXiv:2407.20303; 14 values, mostly too low; 18% in changes between like cases, with 13 of 16 the right way; mark met); 0.3% for hexagonal layers' lattice constants, against their bulk crystals' (11 values, mostly too high; 2.2% in changes between like cases, with 53 of 53 the right way; mark met); 1.6% for the distances between layers' middles, against their bulk crystals' (13 values, mostly too high; 3.4% in changes between like cases, with 67 of 67 the right way; mark met). The marks are our own, and were set beforehand.", "r²SCAN+rVV10's steps are 10% off measured ones in bilayers and 20% in thicker stacks, for BN and dichalcogenides. It puts MoS₂'s above those of WS₂, MoSe₂ and WSe₂, where the one study of all four puts it lowest.", "The LDA has no long-range dispersion. Its binding energies in an early sample of bilayers differ from r²SCAN+rVV10's by 34% (144 cases, mostly below, and 50% at worst).", "Band edges and gaps weren't checked against measurements. These methods' gaps, HSE06's included, are usually under a free layer's quasiparticle gap."], "layers": [{"layer": "MoS₂", "structure": "trigonal prismatic (H)", "r²SCAN+rVV10": {"own_lattice_constant_A": 3.171, "strain_percent": 0.0, "size_of_its_own_step_V": 0.0}}], "each_layer_against_the_one_below": ["parallel", "parallel", "antiparallel", "parallel"], "lattice_constant_A": {"r²SCAN+rVV10": 3.171, "rev-vdW-DF2": 3.163, "optB86b-vdW": 3.161, "LDA": 3.12}, "binding_energy_meV_per_A2": {"r²SCAN+rVV10": 22.18, "LDA": 12.66}, "spacings_from_the_bottom_A": {"r²SCAN+rVV10": [3.099, 3.091, 3.111, 3.101], "rev-vdW-DF2": [3.018, 3.018, 3.042, 3.019], "optB86b-vdW": [3.037, 3.037, 3.059, 3.038], "LDA": [2.893, 2.897, 2.929, 2.895]}, "potential's_step_mV": {"r²SCAN+rVV10": -54.8, "rev-vdW-DF2": -63.0, "optB86b-vdW": -59.2, "LDA": -84.4, "HSE06-D3(BJ)": -49.9}, "methods_agree_on_its_sign": "yes", "polarisation_pC_per_m": {"r²SCAN+rVV10": -0.485, "rev-vdW-DF2": -0.558, "optB86b-vdW": -0.524, "LDA": -0.747, "HSE06-D3(BJ)": -0.442}, "rise_of_the_mean_potential_at_the_atoms_from_each_layer_to_the_next_mV": {"r²SCAN+rVV10": [-46.0, 54.5, -0.3, -61.6], "rev-vdW-DF2": [-51.2, 60.0, -0.1, -69.8], "rev-vdW-DF2 with spin–orbit coupling": [-51.1, 59.9, -0.1, -69.7], "optB86b-vdW": [-48.7, 56.4, -0.1, -65.1], "LDA": [-65.9, 78.0, 0.0, -93.8], "HSE06": [-42.5, 50.0, -0.2, -56.2]}, "electrons_moved_up_across_each_gap_1e12_per_cm2": {"r²SCAN+rVV10": [1.7, -1.78, 0.0, 1.78]}, "gap_eV": {"r²SCAN+rVV10": 1.111, "rev-vdW-DF2": 0.938, "rev-vdW-DF2 with spin–orbit coupling": 0.927, "optB86b-vdW": 0.972, "LDA": 0.8, "HSE06": 1.521}, "valence_and_conduction_edges_against_the_vacuum_above_eV": {"r²SCAN+rVV10": [-5.555, -4.445], "rev-vdW-DF2": [-5.572, -4.634], "rev-vdW-DF2 with spin–orbit coupling": [-5.569, -4.642], "optB86b-vdW": [-5.543, -4.571], "LDA": [-5.475, -4.675], "HSE06": [-5.791, -4.269]}, "their_places": {"r²SCAN+rVV10": ["Γ, with 8%, 35%, 34%, 18% and 4% on the layers from the bottom", "0.53 of the way from Γ to K, with 6%, 15%, 38%, 33% and 8% on the layers from the bottom"], "rev-vdW-DF2 with spin–orbit coupling": ["Γ, with 9%, 37%, 33%, 16% and 4% on the layers from the bottom", "0.53 of the way from Γ to K, with 8%, 19%, 42%, 26% and 6% on the layers from the bottom"], "HSE06": ["Γ, with 8%, 34%, 34%, 19% and 4% on the layers from the bottom", "K, with 0%, 0%, 50%, 50% and 0% on the layers from the bottom"]}, "r²SCAN+rVV10_structure": {"cell_A": [[2.7463, -1.5856, 0.0], [2.7463, 1.5856, 0.0], [0.0, 0.0, 43.0]], "fractional_positions": {"S": "0.0000 0.0000 0.1746; 0.0000 0.0000 0.2471; 0.3333 0.3333 0.3192; 0.3333 0.3333 0.3917; 0.0000 0.0000 0.4636; 0.0000 0.0000 0.5361; 0.3333 0.3333 0.6084; 0.3333 0.3333 0.6809; 0.0000 0.0000 0.7530; 0.0000 0.0000 0.8255", "Mo": "0.3333 0.3333 0.2109; 0.6667 0.6667 0.3554; 0.3333 0.3333 0.4998; 0.0000 0.0000 0.6446; 0.6667 0.6667 0.7892"}}, "run_times": ["r²SCAN+rVV10 relaxation in VASP, 3 runs (3 atoms): 91 to 119 s each on 8 vCPUs (AMD EPYC).", "r²SCAN+rVV10 relaxation in VASP (15 atoms): 750 s on 16 vCPUs (AMD EPYC).", "r²SCAN+rVV10 single point and bands in VASP (15 atoms): 280 s on 32 vCPUs (AMD EPYC).", "rev-vdW-DF2 relaxation in VASP, 3 runs (3 to 15 atoms): 71 to 720 s each on 8 vCPUs (AMD EPYC).", "rev-vdW-DF2 single point and bands in VASP (15 atoms): 205 s on 16 vCPUs (Intel Xeon).", "rev-vdW-DF2 single point and bands with spin–orbit coupling in VASP (15 atoms): 795 s on 32 vCPUs (AMD EPYC).", "optB86b-vdW relaxation in VASP, 3 runs (3 to 15 atoms): 59 to 727 s each on 8 vCPUs (AMD EPYC).", "optB86b-vdW single point and bands in VASP (15 atoms): 221 s on 16 vCPUs (Intel Xeon).", "LDA relaxation in VASP, 3 runs (3 to 15 atoms): 29 to 650 s each on 8 vCPUs (AMD EPYC, Intel Xeon).", "LDA single point and bands in VASP (15 atoms): 165 s on 16 vCPUs (AMD EPYC).", "r²SCAN+rVV10 single points with spin in VASP (15 atoms): 685 s on 16 vCPUs (AMD EPYC).", "r²SCAN+rVV10 single points of the layers, together and alone, in VASP (15 atoms): 1,345 s on 16 vCPUs (Intel Xeon).", "HSE06-D3(BJ) single point in VASP (15 atoms): 1,098 s on 32 vCPUs (AMD EPYC)."]}